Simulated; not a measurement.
{"formula": "CuNbO3F", "space_group": "P-1", "property": "lattice thermal conductivity", "of": {"temperature_K": 300}, "method": {"name": "the phonons' Boltzmann equation with three-phonon, four-phonon and isotope scattering but none by spins, and wave-like tunnelling between branches, on forces from r²SCAN", "program": "The DFT code, phono3py 4.13 and FourPhonon 1.3, with our own scripts for the force constants", "known_error": "In our test of r²SCAN near 300 K on 44 crystals that are bonded in three dimensions, it lay typically 13% above single crystals' measured values and 50% above polycrystals', and one in ten was off by a factor of 2. None of those was a metal or a magnet, or held hydrogen."}, "notes": ["The conductivity is a mean over directions, for the perfect lattice as it is at 0 K, whether or not that survives to this temperature.", "The force constants were fitted to the forces in 70 randomly displaced supercells, with Born charges found by perturbation theory with PBEsol+U, on the crystal as relaxed in that, with a U of 7 eV on Cu.", "The forces are those of the antiferromagnetic state that was calculated, at 0 K. Heat that the spins carry is left out, and so is their scattering of phonons. That scattering would lower the lattice's part, above all where the spins are disordered. In our test at 300 K, MnF₂, MnO and MnTe, and NiO and Fe₂O₃ with a U, came out at 0.7 to 1.4 times their measured conductivities, but Cr₂O₃ at 3.4 times.", "The strongest bonds set the cubic forces' share, which says little of a loosely held atom.", "The carriers' medians are weighted by the heat that each mode carries, and that of the free path needn't be the product of the other two. These medians follow whichever modes still carry the heat, so more scattering can raise them.", "The carriers' speed along a direction is only its part that way, and the figures that name no direction are of the mean.", "Branches are counted from the lowest at each wavevector.", "The phonons' mesh has 637 wavevectors, and a listed mode's share of the heat is that of all its equivalent wavevectors together. The modes nearest Γ also stand for the longer waves that the mesh misses, so their shares, and those of the lowest frequencies, depend on the mesh.", "Tunnelling between branches is in the conductivity, and is left out of the shares of the heat and of the medians.", "The grains' walls are taken to scatter every phonon. The values by axis within one grain have the bulk crystal's tunnelling.", "An element's sites are numbered in the order in which the structure lists them.", "The heat capacity and the diffusivity too are the vibrations' alone.", "Wavevectors q are in the reciprocal axes of the conventional cell.", "The remaining notes are on the crystal's structure and ground state.", "r²SCAN can choose the wrong magnetic order, or give one to a crystal that really has none."], "caution": "The crystal's structure or ground state is in some doubt; see the notes after the results.", "values": {"conductivity_W_per_m_K": 7.3, "conductivity_by_axis_W_per_m_K": {"a": 7.9, "b": 5.2, "c": 8.6}, "principal_conductivities_W_per_m_K": [3.9, 8.6, 9.5], "isotopically_pure_conductivity_W_per_m_K": 7.3, "conductivity_in_100_nm_grains_W_per_m_K": 5.1, "conductivity_by_axis_within_one_100_nm_grain_W_per_m_K": {"a": 5.7, "b": 3.8, "c": 5.9}, "frequency_below_which_heat_is_carried_in_100_nm_grains_cm-1": {"50%": 92, "90%": 319}, "percent_of_heat_by_the_lowest_three_branches_in_100_nm_grains": 53, "lattice_thermal_diffusivity_mm2_per_s": 2.8, "isochoric_heat_capacity_MJ_per_m3_K": 2.57, "heat_carriers": {"median_free_path_nm": 31, "median_speed_km_per_s": 3.0, "median_lifetime_ps": 9.1, "percent_of_heat_capacity_that_carries_half_the_heat": 1.1}, "heat_carriers_along_the_best_direction": {"median_speed_km_per_s": 2.5, "median_lifetime_ps": 9.1, "percent_of_heat_capacity_that_carries_half_the_heat": 0.77}, "heat_carriers_along_the_worst_direction": {"median_speed_km_per_s": 1.5, "median_lifetime_ps": 7.9, "percent_of_heat_capacity_that_carries_half_the_heat": 1.0}, "frequency_below_which_heat_is_carried_cm-1": {"50%": 65, "90%": 272}, "percent_of_heat_by_frequency_cm-1": {"0 to 50": 34, "50 to 100": 32, "100 to 150": 13, "150 to 200": 7, "200 to 250": 3, "250 to 300": 3, "300 to 350": 3, "over 350": 5}, "percent_of_heat_by_branch": {"1": 20, "2": 26, "3": 20, "4": 4, "5": 4, "6": 3, "7 to 36": 22}, "modes_that_carry_the_most_heat": [{"branch": 2, "at": "q = (0, 0, 1/7)", "equivalent_wavevectors": 2, "frequency_cm-1": 25, "speed_km_per_s": 3.2, "lifetime_ps": 130, "percent_of_heat": 3.1}, {"branch": 1, "at": "q = (1/13, 0, 0)", "equivalent_wavevectors": 2, "frequency_cm-1": 21, "speed_km_per_s": 3.2, "lifetime_ps": 120, "percent_of_heat": 2.5}, {"branch": 3, "at": "q = (0, 1/7, 1/7)", "equivalent_wavevectors": 2, "frequency_cm-1": 56, "speed_km_per_s": 6.6, "lifetime_ps": 20, "percent_of_heat": 2.1}, {"branch": 3, "at": "q = (0, 1/7, 0)", "equivalent_wavevectors": 2, "frequency_cm-1": 44, "speed_km_per_s": 6.3, "lifetime_ps": 20, "percent_of_heat": 1.9}, {"branch": 3, "at": "q = (1/13, 0, 0)", "equivalent_wavevectors": 2, "frequency_cm-1": 45, "speed_km_per_s": 6.3, "lifetime_ps": 23, "percent_of_heat": 1.9}, {"branch": 2, "at": "q = (0, 1/7, 0)", "equivalent_wavevectors": 2, "frequency_cm-1": 23, "speed_km_per_s": 3.9, "lifetime_ps": 50, "percent_of_heat": 1.8}, {"branch": 3, "at": "q = (0, 0, 1/7)", "equivalent_wavevectors": 2, "frequency_cm-1": 59, "speed_km_per_s": 7.1, "lifetime_ps": 14, "percent_of_heat": 1.7}, {"branch": 1, "at": "q = (1/13, 1/7, 0)", "equivalent_wavevectors": 2, "frequency_cm-1": 21, "speed_km_per_s": 4.1, "lifetime_ps": 45, "percent_of_heat": 1.6}], "heat_capacity_weighted_anharmonic_linewidth_percent_of_frequency": 2.0, "cubic_forces_at_classical_thermal_displacements_percent_of_harmonic": 15, "four_phonon_percent_of_heat_carrying_phonons_scattering": 9, "tunnelling_percent_of_conductivity": 6}, "structure": {"cell": {"a": 3.779, "b": 6.62, "c": 6.593, "alpha": 66.76, "beta": 86.75, "gamma": 81.34}, "sites": [["Cu", "2i", 0.2136, 0.3552, 0.1914], ["Nb", "2i", 0.2352, 0.1641, 0.7798], ["O", "2i", 0.1759, 0.3955, 0.8878], ["O", "2i", 0.2217, 0.3079, 0.4892], ["O", "2i", 0.2516, 0.9179, 0.1458], ["F", "2i", 0.3331, 0.85, 0.7588]], "relaxed_in": "r²SCAN", "starting_structure": "a measured one from the Crystallography Open Database"}, "ground_state": {"method": "r²SCAN", "program": "dft", "energy_above_hull_meV_per_atom": 27, "magnetic_order": "antiferromagnetic"}, "notes_on_the_results": {"notes": ["The direction of the lowest principal value lies 31° from b.", "The conductivity would be 10% higher without four-phonon scattering, and unchanged in the relaxation-time approximation.", "Our own correction for the longest sound waves, which phono3py's mesh samples poorly, gives 13% of the conductivity.", "Tunnelling isn't calculated again for the mean values without four-phonon scattering, with one isotope of each element and in grains, but is held at 0.43 W/(m K).", "By the fitted force constants, the lowest optical mode at Γ is 101 cm⁻¹, with 79% of its kinetic energy on Cu and 12% on O; and the lowest mode of the waves that double the cell, at q = (0, 0, 1/2), is 37 cm⁻¹, with 56% of its kinetic energy on Nb and 25% on O (10% on O3). Under 40 cm⁻¹ the fit can be off by tens of cm⁻¹, and can hide a weak instability.", "A separate calculation of its harmonic spectrum, by frozen waves, found no imaginary mode at its own wavevectors.", "The remaining notes are on the crystal's structure and ground state.", "Without a U, the gap in r²SCAN of a compound with moments on an open d shell can be several times too narrow."]}, "run_times": {"this_property": ["Drawing of randomly displaced supercells: 2 s on 4 vCPUs (Intel Xeon).", "r²SCAN single point, 74 runs (spin-polarised): from 26 s (72 atoms, 2×2×2 k-mesh) to 4.0 min (120 atoms, 24 k-points) on 16 vCPUs, summing to 87 min.", "PBEsol+U single point, 3 runs (24 atoms, spin-polarised): from 8 s (36 k-points) to 16 s (144 k-points) on 16 vCPUs (AMD EPYC), summing to 35 s.", "PBEsol+U single point, 2 runs (24 atoms, 20 k-points, spin-polarised, light settings): 11 to 12 s each on 4 vCPUs.", "PBEsol+U search for the lowest filling of the orbitals, 2 runs (24 atoms, 8 k-points, spin-polarised, light settings): 11 to 27 s each on 4 vCPUs.", "PBEsol+U relaxation (24 atoms, 36 k-points, spin-polarised, 7 steps): 14 s on 16 vCPUs (AMD EPYC).", "PBEsol+U single point with band energies, 3 runs (24 atoms, 144 k-points, spin-polarised): from 20 s (bands at 44 k-points) to 29 s (bands at 123 k-points) on 16 vCPUs (AMD EPYC), summing to 71 s.", "PBEsol+U DFPT permittivity and Born charges with their ground state (24 atoms, 56 k-points, 64-point k-mesh for the field's response in a reduced basis, spin-polarised): 6.0 min on 16 vCPUs (AMD EPYC).", "phono3py and FourPhonon, phonon Boltzmann transport with three-phonon scattering and randomly sampled four-phonon processes, after a fit of force constants to given forces (12 atoms, 637 three-phonon q-points): 7.6 min on 16 vCPUs (Intel Xeon).", "Together these used 27 vCPU-hours."]}}